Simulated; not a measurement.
{"formula": "Ca2PN3", "space_group": "Cmce", "property": "dielectric response", "method": {"name": "r²SCAN perturbation theory, at 0 K", "program": "dft", "known_error": "In our tests against measurements, in r²SCAN, electronic permittivities of main-group and closed-shell compounds were typically 4% too high (65 crystals), and static ones under 20 were 4% off (85, mostly measured at room temperature)."}, "notes": ["The indices and the reflectance, at normal incidence, hold well below the gap and above the vibrations, and the polarisability is by Clausius and Mossotti's relation. A single permittivity is a mean over directions, and the single index and the reflectance follow from the mean electronic permittivity. The principal indices are listed lowest first, and the birefringence is their spread.", "Tensors have x along a and y in the plane of a and b, and a Born tensor is that of the atom at its site's listed position, with a row for each direction of the field. An element's sites are numbered in the structure's order.", "The listed frequencies are harmonic, at Γ and transverse, with each degenerate set given once. Stability away from Γ wasn't calculated.", "The remaining notes are on the crystal's structure and ground state.", "The gap in r²SCAN is typically 20 to 30% too narrow, by our tests."], "caution": "Some of these results are doubtful; see the notes after them.", "values": {"static_permittivity": 15.4, "electronic_permittivity": 4.77, "ionic_permittivity": 10.6, "refractive_index": 2.18, "principal_refractive_indices": [2.153, 2.19, 2.211], "birefringence": 0.058, "reflectance_below_the_gap": 0.138, "electronic_polarisability_Å3_per_formula_unit": 10.0, "static_permittivity_tensor": [[18.0, 0, 0], [0, 15.2, 0], [0, 0, 12.9]], "electronic_permittivity_tensor": [[4.64, 0, 0], [0, 4.79, 0], [0, 0, 4.89]], "born_charges_e": [{"site": "Ca1", "mean": 2.46, "tensor": [[2.28, 0, 0], [0, 2.58, 0.06], [0, -0.02, 2.52]]}, {"site": "Ca2", "mean": 2.33, "tensor": [[2.24, 0, 0], [0, 2.27, -0.15], [0, -0.12, 2.48]]}, {"site": "P", "mean": 3.67, "tensor": [[3.92, 0, 0], [0, 3.39, 0.3], [0, -0.11, 3.71]]}, {"site": "N1", "mean": -2.99, "tensor": [[-3.87, 0, 1.35], [0, -2.06, 0], [1.01, 0, -3.05]]}, {"site": "N2", "mean": -2.72, "tensor": [[-2.25, 0, 0], [0, -3.42, 0.19], [0, 0.41, -2.5]]}, {"site": "N3", "mean": -2.75, "tensor": [[-2.32, 0, 0], [0, -2.76, 0.49], [0, 0.62, -3.17]]}], "infrared_active_frequencies_cm-1": [111, 173, 189, 195, 213, 215, 254, 257, 269, 270, 314, 328, 364, 371, 465, 470, 491, 547, 555, 597, 642, 855, 891, 920, 932, 983, 1077], "permittivity_that_each_adds": [0.13, 0.68, 2.19, 2.35, 0.39, 0.0, 0.02, 0.31, 0.21, 0.11, 1.27, 0.02, 0.36, 0.0, 0.02, 0.04, 0.88, 0.03, 0.45, 0.02, 0.1, 0.21, 0.32, 0.26, 0.08, 0.09, 0.05], "other_optical_frequencies_cm-1": [111, 116, 144, 145, 154, 156, 157, 211, 215, 218, 224, 233, 235, 249, 250, 255, 264, 269, 297, 319, 340, 354, 360, 377, 382, 449, 449, 496, 497, 509, 529, 606, 629, 632, 678, 681, 890, 899, 923, 943, 945, 1106], "highest_polar_longitudinal_frequency_cm-1": 1111}, "structure": {"cell": {"a": 5.188, "b": 10.301, "c": 11.251}, "sites": [["Ca", "8f", 0, 0.0524, 0.1424], ["Ca", "8f", 0, 0.1377, 0.5741], ["P", "8f", 0, 0.2445, 0.3349], ["N", "8e", 0.25, 0.2887, 0.25], ["N", "8f", 0, 0.0888, 0.3597], ["N", "8f", 0, 0.1603, 0.9496]], "relaxed_in": "r²SCAN", "starting_structure": "a calculated one from the Materials Project"}, "ground_state": {"method": "r²SCAN", "program": "dft", "energy_above_hull_meV_per_atom": 0, "magnetic_order": "none"}, "notes_on_the_results": {"notes": ["The k-mesh may be coarse for the vibrations. It wasn't refined further, since a small error in their forces would change the static permittivity by under 4%.", "Of the 10.6 that the ions add to the mean permittivity, 2.35 comes from the vibration at 195 cm⁻¹ (kinetic energy 64% N and 27% Ca), 2.19 from that at 189 cm⁻¹ (50% Ca, 39% N and 11% P) and 1.27 from that at 314 cm⁻¹ (52% Ca, 29% N and 19% P). The lowest vibration that adds 0.1 or more is at 111 cm⁻¹ (80% Ca and 13% N), and adds 0.13. The polar vibrations' mean frequency, weighted by what each adds and taken over inverse squares, is 232 cm⁻¹.", "The lowest optical vibration's kinetic energy is 68% Ca and 27% N, and the highest one's 89% N and 11% P.", "The structure's symmetry forbids piezoelectricity."]}, "run_times": {"this_property": ["r²SCAN DFPT Γ-point phonons, permittivity and Born charges with their ground state (24 atoms, 30 k-points, 30-point k-mesh for the density and further k-points of its own for the field's response): 39 s on 16 vCPUs (AMD EPYC)."]}}